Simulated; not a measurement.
{"formula": "Cu2GeSiTe4", "space_group": "Fmm2", "property": "band gap", "method": {"name": "HSE06, without phonons or spin–orbit coupling, but for the values that name the coupling", "program": "dft", "known_error": "In our tests on 80 compounds of Cu or Ag, HSE06 missed the measured gap by 0.35 eV on average, and was usually too narrow."}, "notes": ["HSE06's band edges were sought on its k-mesh, at points where the ground state's bands lie at or near their edges, and where its own levels pointed to a narrower gap. So a place that symmetry doesn't fix is usually taken from those bands, and is only rough.", "The change that spin–orbit coupling makes to the gap is from HSE06 made self-consistent with it.", "Coordinates of k are in the reciprocal axes of the conventional cell.", "The remaining notes are on the crystal's structure and ground state.", "r²SCAN+rVV10 puts Cu's and Ag's filled d levels too high, so such a compound's gap is typically 0.6 to 1.1 eV too narrow, and can close."], "structure": {"cell": {"a": 8.264, "b": 9.548, "c": 10.984}, "sites": [["Cu", "8b", 0.25, 0.25, 0], ["Ge", "4a", 0, 0, 0.2294], ["Si", "4a", 0, 0, 0.7512], ["Te", "8c", 0, 0.2252, 0.6347], ["Te", "8d", 0.2429, 0, 0.8972]], "relaxed_in": "r²SCAN+rVV10", "starting_structure": "a calculated one from the Alexandria database"}, "values": {"band_gap_eV": 0.12, "gap_type": "indirect", "valence_top_at": "near k = (0, 0.5, 1)", "conduction_bottom_at": "zone-boundary point k = (1, 0, 0)", "least_direct_gap_eV": 0.78, "least_direct_gap_at": "zone-boundary point k = (1, 0, 0)", "band_gap_with_spin_orbit_eV": 0.12, "least_direct_gap_with_spin_orbit_eV": 0.64}, "ground_state": {"method": "r²SCAN+rVV10", "program": "dft", "energy_above_hull_meV_per_atom": 107, "band_gap_eV": 0.0, "band_gap_with_spin_orbit_eV": 0.0, "magnetic_order": "none"}, "run_times": {"this_property": ["HSE06 single point with band energies, 4 runs (8 atoms, bands at 4 k-points): from 27 s (45 k-points) to 56 s (75 k-points) on 16 vCPUs (Intel Xeon), summing to 3.1 min.", "HSE06 single point, 2 runs (8 atoms): 26 s (45 k-points) and 31 s (75 k-points) on 16 vCPUs (Intel Xeon).", "HSE06+SOC single point with band energies, 2 runs (8 atoms, 45 k-points): 4.8 min (bands at 2 k-points) and 7.4 min (bands at 4 k-points) on 16 vCPUs (Intel Xeon).", "Together these used 4.3 vCPU-hours."]}}